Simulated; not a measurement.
{"material": "amorphous Zr₀.₉Ga₀.₁O₁.₉₅ on Si", "family": "amorphous insulators on silicon, germanium and other cubic channels", "design": {"channel": "Si", "host": "Zr", "guest": "Ga", "share": 0.1, "nitrogen": 0}, "what": "one cell of amorphous Zr₀.₉Ga₀.₁O₁.₉₅", "formula": "Ga4Zr31O68", "method": "Quenched from the melt with the learned potential PET-MAD, which also gave the vibrations, and relaxed with its cell in r²SCAN (our DFT code). The gap with vibrations is from one snapshot, so its difference from the gap at rest is noisy. A gap is at Γ. It passes over one filled level for every 20 anions, and up to as many empty ones that are spread over fewer than ten atoms. The optical permittivity is from r²SCAN in VASP.", "check_against_measurements": {"summary": "This method failed its check, against internal photoemission from one group on 12 channels and photoemission from seven groups on silicon. Between channels, a change in the insulator's conduction edge over the channel's valence edge was 0.68 eV off (root mean square), where 0.5 was allowed and predicting no change gives 0.70. A change of insulator was 0.69 eV off for electrons, against 0.64, and 0.87 for holes, against 0.92. Without silica, both were about twice as far off as predicting no change. Against internal photoemission, the conduction edges of insulators other than silica lay 0.5 eV too low on silicon, on average, and 0.5 eV too high on germanium. Barriers for holes were 0.7 eV too high on average, and Al₂O₃'s and HfO₂'s on silicon 0.9 to 2.3 eV too high. Nine of the alloy channels weren't compared, SiGe among them. The channel's gap, which the barrier for electrons subtracts, is unchecked, as are the density, the permittivity and the bonds.", "properties": {}}, "caveats": ["By our own rule, a cell is partly crystallised if its cations' strongest Bragg peak is over half a perfect crystal's. Glassy ones have 0.15 to 0.4 of it, and some lie between.", "The hybrid's gaps of these glasses can miss those of real films by about 2 eV either way. Silica's is 9.9 eV against a measured 8.9 (Afanas'ev and Stesmans, 2000)."], "quench_ps": 14.1, "partly_crystallised": false, "density_g_cm3": 5.086, "optical_permittivity_zz": 4.183, "gap_ev": {"r2scan": 4.284, "hse06": 5.386, "dielectric_dependent_pbe0": 6.05, "dielectric_dependent_pbe0_with_vibrations": 5.753}, "cations": {"Ga": {"anions_around": 4.25, "median_bond_angstrom": 1.893}, "Zr": {"anions_around": 6.613, "median_bond_angstrom": 2.125}}, "largest_force_left_ev_angstrom": 0.019, "structure_from_learned_potential": {"lattice_angstrom": [[11.117, 0.0, 0.0], [0.0, 11.117, 0.0], [0.0, 0.0, 11.117]], "sites_fractional": [["O", 0.7619, 0.3536, 0.2189], ["O", 0.995, 0.4239, 0.2336], ["O", 0.8638, 0.5328, 0.4287], ["Zr", 0.0035, 0.023, 0.2809], ["O", 0.8039, 0.1456, 0.0491], ["O", 0.0157, 0.8378, 0.2797], ["Zr", 0.2061, 0.3783, 0.5346], ["O", 0.2155, 0.4288, 0.3723], ["O", 0.025, 0.6181, 0.1193], ["Zr", 0.185, 0.8043, 0.357], ["O", 0.2581, 0.0839, 0.6946], ["O", 0.3739, 0.6537, 0.6051], ["O", 0.7947, 0.1975, 0.6981], ["Ga", 0.6932, 0.9584, 0.7592], ["O", 0.441, 0.0212, 0.5941], ["Zr", 0.7654, 0.6027, 0.5677], ["O", 0.829, 0.8669, 0.8264], ["Zr", 0.4715, 0.8224, 0.5964], ["O", 0.0914, 0.8058, 0.5473], ["Zr", 0.4473, 0.9916, 0.1829], ["Zr", 0.3696, 0.9835, 0.8196], ["O", 0.0789, 0.743, 0.7801], ["Zr", 0.7512, 0.9163, 0.4219], ["O", 0.7003, 0.069, 0.8808], ["O", 0.9892, 0.3063, 0.7815], ["Zr", 0.9915, 0.4856, 0.752], ["O", 0.8013, 0.5978, 0.2151], ["O", 0.1188, 0.5274, 0.627], ["O", 0.0738, 0.2467, 0.5571], ["O", 0.0882, 0.6412, 0.3645], ["Zr", 0.4965, 0.5347, 0.6671], ["O", 0.824, 0.4544, 0.6723], ["Zr", 0.4131, 0.2424, 0.6658], ["O", 0.5091, 0.6084, 0.0776], ["Zr", 0.1242, 0.1575, 0.8014], ["O", 0.9212, 0.585, 0.911], ["O", 0.8651, 0.6769, 0.705], ["Zr", 0.7714, 0.6844, 0.8688], ["Ga", 0.8692, 0.3842, 0.3451], ["O", 0.6069, 0.697, 0.5995], ["Ga", 0.5372, 0.0723, 0.4551], ["Zr", 0.6927, 0.3229, 0.6036], ["Zr", 0.5592, 0.4726, 0.9412], ["Zr", 0.8381, 0.2274, 0.8821], ["O", 0.2522, 0.5764, 0.057], ["Zr", 0.8631, 0.9654, 0.0017], ["O", 0.5149, 0.8252, 0.1741], ["O", 0.9098, 0.0235, 0.4424], ["Zr", 0.1057, 0.6776, 0.9599], ["Zr", 0.2695, 0.3975, 0.9384], ["Zr", 0.8816, 0.497, 0.0857], ["Zr", 0.1662, 0.5253, 0.2299], ["O", 0.2585, 0.3025, 0.7695], ["O", 0.5621, 0.2132, 0.5408], ["O", 0.2512, 0.792, 0.9772], ["O", 0.9329, 0.3401, 0.0103], ["O", 0.5447, 0.8867, 0.7642], ["O", 0.631, 0.5868, 0.8048], ["O", 0.4444, 0.328, 0.991], ["O", 0.7761, 0.9505, 0.6152], ["O", 0.289, 0.6755, 0.2646], ["O", 0.6772, 0.319, 0.9376], ["O", 0.6279, 0.4805, 0.537], ["O", 0.1553, 0.248, 0.9577], ["O", 0.4068, 0.513, 0.8464], ["O", 0.2039, 0.3706, 0.1298], ["Zr", 0.9257, 0.1515, 0.5721], ["O", 0.4345, 0.0153, 0.0004], ["O", 0.0127, 0.0245, 0.6785], ["O", 0.5752, 0.1293, 0.1472], ["O", 0.8434, 0.9855, 0.1926], ["O", 0.3152, 0.8466, 0.48], ["O", 0.8243, 0.2824, 0.4706], ["O", 0.1032, 0.0778, 0.1337], ["O", 0.156, 0.9951, 0.3825], ["O", 0.3165, 0.8381, 0.7235], ["O", 0.4678, 0.1407, 0.8107], ["O", 0.9439, 0.1986, 0.2621], ["O", 0.5565, 0.3577, 0.7304], ["O", 0.6801, 0.0796, 0.3624], ["O", 0.7418, 0.8014, 0.0205], ["Zr", 0.6634, 0.704, 0.1465], ["Zr", 0.276, 0.0427, 0.5088], ["O", 0.2784, 0.8995, 0.1762], ["O", 0.7399, 0.7882, 0.2948], ["O", 0.7189, 0.5634, 0.0138], ["O", 0.5781, 0.8993, 0.4635], ["Zr", 0.7541, 0.1705, 0.2174], ["O", 0.0186, 0.8629, 0.0146], ["Zr", 0.5567, 0.1749, 0.9678], ["Zr", 0.361, 0.7194, 0.1067], ["Zr", 0.9422, 0.8516, 0.6567], ["Ga", 0.1675, 0.944, 0.0433], ["O", 0.2086, 0.0208, 0.9027], ["O", 0.3085, 0.2192, 0.5099], ["O", 0.3737, 0.4168, 0.5984], ["O", 0.9612, 0.0917, 0.9008], ["Zr", 0.0622, 0.2615, 0.1174], ["O", 0.1344, 0.5122, 0.8743], ["O", 0.8584, 0.7655, 0.4921], ["Zr", 0.9147, 0.6873, 0.3268], ["Zr", 0.2029, 0.7133, 0.6503], ["O", 0.4072, 0.0566, 0.3502]]}, "structure_after_r2scan": {"lattice_angstrom": [[11.015, -0.395, 0.035], [-0.395, 10.972, -0.126], [0.035, -0.126, 11.349]], "sites_fractional": [["O", 0.77, 0.3474, 0.2309], ["O", 0.9956, 0.4306, 0.236], ["O", 0.8582, 0.5399, 0.435], ["Zr", 0.0019, 0.0295, 0.3088], ["O", 0.847, 0.1378, 0.0652], ["O", 0.016, 0.8433, 0.2739], ["Zr", 0.2146, 0.3698, 0.5118], ["O", 0.2453, 0.4439, 0.3627], ["O", 0.048, 0.6131, 0.1051], ["Zr", 0.1965, 0.8159, 0.3252], ["O", 0.2651, 0.0755, 0.7249], ["O", 0.3672, 0.6504, 0.6134], ["O", 0.7844, 0.2054, 0.7075], ["Ga", 0.682, 0.9634, 0.769], ["O", 0.4112, 0.0169, 0.5738], ["Zr", 0.7618, 0.6112, 0.5792], ["O", 0.8241, 0.8828, 0.8256], ["Zr", 0.4648, 0.8231, 0.5929], ["O", 0.0806, 0.8373, 0.5703], ["Zr", 0.4623, 0.9989, 0.176], ["Zr", 0.357, 0.9617, 0.835], ["O", 0.1052, 0.6788, 0.7673], ["Zr", 0.7354, 0.9244, 0.4122], ["O", 0.698, 0.0753, 0.8925], ["O", 0.9993, 0.2912, 0.758], ["Zr", 0.01, 0.4857, 0.7451], ["O", 0.8186, 0.6095, 0.208], ["O", 0.1268, 0.5117, 0.6064], ["O", 0.0422, 0.2932, 0.5025], ["O", 0.0946, 0.6542, 0.3637], ["Zr", 0.4891, 0.5355, 0.6767], ["O", 0.8356, 0.4642, 0.6755], ["Zr", 0.3969, 0.2225, 0.6698], ["O", 0.5209, 0.6066, 0.0712], ["Zr", 0.1287, 0.1541, 0.8142], ["O", 0.9346, 0.5858, 0.9035], ["O", 0.8727, 0.7055, 0.7012], ["Zr", 0.7946, 0.6916, 0.8691], ["Ga", 0.8761, 0.3841, 0.3582], ["O", 0.601, 0.7021, 0.6013], ["Ga", 0.511, 0.0756, 0.4483], ["Zr", 0.6829, 0.3233, 0.6165], ["Zr", 0.5741, 0.4708, 0.929], ["Zr", 0.8393, 0.2226, 0.8855], ["O", 0.2659, 0.5685, 0.0479], ["Zr", 0.8901, 0.9628, 0.0042], ["O", 0.5281, 0.8311, 0.1583], ["O", 0.9083, 0.0259, 0.4693], ["Zr", 0.1298, 0.6631, 0.9451], ["Zr", 0.2733, 0.3907, 0.9524], ["Zr", 0.8929, 0.5046, 0.0817], ["Zr", 0.1751, 0.5252, 0.2271], ["O", 0.27, 0.2941, 0.7928], ["O", 0.5456, 0.2137, 0.5485], ["O", 0.2876, 0.7871, 0.9501], ["O", 0.9381, 0.3464, 0.0032], ["O", 0.5273, 0.8864, 0.7625], ["O", 0.6513, 0.595, 0.7982], ["O", 0.4507, 0.3305, 0.9918], ["O", 0.7516, 0.962, 0.6195], ["O", 0.2991, 0.6833, 0.245], ["O", 0.6896, 0.318, 0.9407], ["O", 0.6248, 0.4795, 0.5547], ["O", 0.1479, 0.2368, 0.9725], ["O", 0.4184, 0.5204, 0.8502], ["O", 0.1983, 0.3658, 0.136], ["Zr", 0.9263, 0.1855, 0.5838], ["O", 0.425, 0.0264, 0.004], ["O", 0.0361, 0.0531, 0.6602], ["O", 0.5967, 0.1297, 0.1295], ["O", 0.8264, 0.9857, 0.2464], ["O", 0.2925, 0.8205, 0.4757], ["O", 0.8067, 0.2842, 0.4797], ["O", 0.0613, 0.0568, 0.129], ["O", 0.1625, 0.9979, 0.3891], ["O", 0.2918, 0.8495, 0.6967], ["O", 0.4721, 0.1218, 0.8048], ["O", 0.9532, 0.2026, 0.279], ["O", 0.5546, 0.3605, 0.7488], ["O", 0.6622, 0.0875, 0.3646], ["O", 0.7635, 0.8083, 0.0251], ["Zr", 0.6736, 0.7052, 0.1447], ["Zr", 0.2225, 0.9929, 0.5611], ["O", 0.2746, 0.8987, 0.1644], ["O", 0.7236, 0.7724, 0.3075], ["O", 0.7317, 0.5671, 0.0101], ["O", 0.5577, 0.8986, 0.4534], ["Zr", 0.755, 0.1652, 0.2241], ["O", 0.0282, 0.8424, 0.9989], ["Zr", 0.549, 0.1776, 0.9583], ["Zr", 0.3798, 0.7174, 0.0883], ["Zr", 0.918, 0.885, 0.6411], ["Ga", 0.162, 0.9454, 0.0543], ["O", 0.1988, 0.0118, 0.9138], ["O", 0.2607, 0.1929, 0.5403], ["O", 0.3743, 0.4018, 0.6027], ["O", 0.9563, 0.0823, 0.882], ["Zr", 0.0414, 0.2573, 0.1202], ["O", 0.1359, 0.4835, 0.8802], ["O", 0.846, 0.7796, 0.4923], ["Zr", 0.912, 0.6946, 0.3395], ["Zr", 0.1912, 0.699, 0.6129], ["O", 0.4112, 0.073, 0.3203]]}, "run_times": ["r²SCAN and HSE06 on the channel's crystal in our DFT code (8 atoms): 26 s on 16 vCPUs (Intel Xeon).", "melt, quench and vibrations of the glass with PET-MAD, 6 runs (103 atoms): 2,707 to 3,228 s each on 4 vCPUs (AMD EPYC).", "r²SCAN relaxation of the glass in our DFT code, 6 runs (103 atoms): 132 to 308 s each on 16 vCPUs (AMD EPYC).", "levels of the glass in our DFT code, once with HSE06 and twice with dielectric-dependent PBE0, 6 runs (103 atoms): 269 to 403 s each on 16 vCPUs (AMD EPYC, Intel Xeon).", "melt and quench of the insulator on the channel with PET-MAD, 10 runs (216 atoms): 821 to 1,651 s each on 16 vCPUs (AMD EPYC).", "r²SCAN relaxation of the stack in our DFT code, 10 runs (216 atoms): 132 to 381 s each on 16 vCPUs (AMD EPYC, Intel Xeon)."]}